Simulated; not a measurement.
{"formula": "V3Ni4Ga2", "space_group": "P-3m1", "property": "magnetic ground state among collinear orders", "method": {"name": "r²SCAN", "program": "dft", "known_error": "On metals of V to Ni other than oxides and halides in our tests, it told rightly whether a magnet has a net moment or is an antiferromagnet in 82 of 96, made strong magnets' net moments 14% too large on average, and gave moments to 13 of 22 that have no magnetic order. Its competing phases and elements may have used any of our builds. Put on one zero, their energies agreed within 0.13 meV per atom in nine of ten, but about one magnetic run in fifty ended in another state."}, "notes": ["The moments are spins alone, and a site's is that within a sphere whose radius is about 0.4 of its atom's shortest bond.", "A label such as V2 counts that element's sites, in the structure's order.", "Plain r²SCAN's moments in the antiferromagnetic metals that we tested were about right where the measured ones are large, but 1 to 2 μB too high where those are about 2 μB or less. Plain r²SCAN also gives moments, small or large, to many metals that have no magnetic order."], "caution": "Some of these results are doubtful; see the notes after them.", "structure": {"cell": {"a": 4.059, "c": 7.606}, "sites": [["V", "1a", 0, 0, 0], ["V", "2d", "1/3", "2/3", 0.4334], ["Ni", "2c", 0, 0, 0.3341], ["Ni", "2d", "1/3", "2/3", 0.0979], ["Ga", "2d", "1/3", "2/3", 0.7784]], "relaxed_in": "r²SCAN", "starting_structure": "a calculated one from the Alexandria database"}, "values": {"magnetic_order": "antiferromagnetic", "kind_of_order_is_decided_in_this_method": false, "net_moment_μB_per_formula_unit": 0.0, "site_moments_μB": {"V2": [0.81, -0.81], "Ni1": [0.48, -0.48], "Ni2": [0.21, -0.21]}, "list_of_orders": [{"order": "the ground state's order (spins opposed in none of the Ni1–V2 pairs at 2.46 Å, none of the V2–V2 pairs at 2.55 Å and all of the Ni1–Ni1 pairs at 5.08 Å)", "energy_meV_per_magnetic_atom": -3.0}, {"order": "parallel spins", "energy_meV_per_magnetic_atom": 0}, {"order": "spins opposed in 1/3 of the Ni1–V2 pairs at 2.46 Å, 1/3 of the V2–V2 pairs at 2.55 Å and none of the Ni1–Ni1 pairs at 5.08 Å (0.2 μB on Ni)", "energy_meV_per_magnetic_atom": 19.6}]}, "ground_state": {"method": "r²SCAN", "program": "dft", "energy_above_hull_meV_per_atom": 30}, "notes_on_the_results": {"notes": ["By their coarse meshes of k-points, the list's energies can be several meV off.", "The magnetic order is undecided, since the lowest states are too close to rank with confidence. One of them has a net moment of 2.3 μB per formula unit, and the values are for another. Spins are parallel out to 5.01 Å, and opposed in all of the Ni1–Ni1 pairs at 5.08 Å and in none of the Ni1–V2 pairs at 6.25 Å. That leaves out the Ni atoms with smaller moments.", "This is the lowest state found from 20 collinear starts. The list's distances and energies, per magnetic atom, are from rougher runs with fewer k-points, on the structure relaxed from parallel spins. With the two compared states relaxed and with the full k-points, this state lies 2.7 meV per magnetic atom below parallel spins. The list leaves out further states, from +22 up. The atoms that count as magnetic here are 2/3 of the V and half of the Ni."]}}